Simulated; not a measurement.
{"formula": "TlSb5S8", "space_group": "Pc", "property": "relaxed structure and formation energy", "method": {"name": "r²SCAN+rVV10", "program": "our DFT code"}, "notes": ["The values with spin–orbit coupling rest on a further run, with no atom moved. All the others leave it out. In our tests on six compounds, our DFT code and VASP differed by 0.01 eV per atom on average in the coupling's effect on the formation energy.", "The hull is built from a list of measured and predicted phases of these elements, in the same method. Most of those were relaxed by a learned potential and then loosely by DFT, which in a few left the potential's cell as it was.", "Without spin–orbit coupling, which lowers free atoms of Tl, Pb, Bi and Po, the cohesive energy is too high.", "A label such as Tl1 counts that element's sites, in the structure's order.", "The formation energy is relative to hcp Tl, rhombohedral Sb and orthorhombic S₈.", "Our list of phases has no other structure of this formula, so none was compared.", "The gap in r²SCAN+rVV10 is typically 20 to 30% too narrow, by our tests."], "values": {"formation_energy_eV_per_atom": -0.35, "energy_above_hull_meV_per_atom": 0, "cohesive_energy_eV_per_atom": 3.27, "band_gap_eV": 1.75, "gap_is_direct": false, "least_direct_gap_eV": 1.78, "density_g_per_cm3": 4.94, "volume_Å3_per_atom": 25.68, "magnetic_order": "none", "formation_energy_with_spin_orbit_eV_per_atom": -0.33, "band_gap_with_spin_orbit_eV": 1.67, "least_direct_gap_with_spin_orbit_eV": 1.7, "dimensions_of_bonding": 3, "is_polar": true, "nearest_neighbours_Å": {"Sb–S": 2.42, "Tl–S": 3.13}, "neighbours": {"Tl1": "7 S at 3.13 to 3.47 Å [2 more S at 3.78 to 3.86 Å]", "Tl2": "9 S at 3.18 to 3.71 Å", "Sb1": "5 S (3 at 2.46 to 2.51 and 2 at 3.10 to 3.31 Å) [SbS₃ trigonal pyramid; 1 more S at 3.76 Å]", "Sb2 and Sb7": "5 S (4 at 2.42 to 2.86 and 1 at 3.17 to 3.20 Å) [more S from 3.43 Å]", "Sb3": "5 S at 2.45 to 2.75 Å [SbS₅ square pyramid]", "Sb4, Sb5 and Sb10": "4 S (3 at 2.44 to 2.59 and 1 at 3.00 to 3.18 Å) [SbS₄, all to one side, with angles of 79 to 173°; more S from 3.36 Å]", "Sb6": "4 S at 2.48 to 2.82 Å [SbS₄, all to one side, with angles of 80 to 161°]", "Sb8": "5 S (3 at 2.43 to 2.56 and 2 at 3.07 to 3.11 Å) [SbS₃ trigonal pyramid; 1 more S at 3.66 Å]", "Sb9": "5 S (3 at 2.50 to 2.54 and 2 at 2.93 to 3.03 Å)", "S1 and S2": "2 Sb at 2.48 to 2.54 Å (94 to 101° apart) and 1 Tl at 3.16 to 3.18 Å", "S3 and S14": "3 Sb at 2.46 to 2.86 Å and 1 Tl at 3.21 to 3.41 Å", "S4, S9, S11 and S15": "2 Sb at 2.44 to 2.54 Å (97 to 117° apart) and 2 Tl at 3.21 to 3.47 Å", "S5 and S12": "4 Sb (2 at 2.45 to 2.66 and 2 at 3.07 to 3.31 Å, the nearest two 94 to 95° apart)", "S6": "4 Sb (1 at 2.42 and 3 at 2.80 to 3.14 Å)", "S7": "3 Sb (1 at 2.51, 1 at 2.53 and 1 at 3.11 Å, the nearest two 118° apart)", "S8": "4 Sb (1 at 2.44 and 3 at 2.82 to 3.20 Å) and 1 Tl at 3.39 Å", "S10": "3 Sb (1 at 2.53, 1 at 2.66 and 1 at 2.75 Å) and 1 Tl at 3.71 Å", "S13": "3 Sb (1 at 2.43, 1 at 2.75 and 1 at 2.93 Å) and 1 Tl at 3.13 Å", "S16": "4 Sb (2 at 2.46 to 2.65 and 2 at 3.17 to 3.40 Å, the nearest two 92° apart) and 1 Tl at 3.62 Å"}, "shortest_distances_of_other_pairs_Å": {"Sb–Sb": 3.65, "Tl–Sb": 3.79}, "lowest_mixture_of_other_formulas": [{"formula": "TlSb3S5", "space_group": "P2_1/c", "share_of_atoms": 0.643, "formation_energy_eV_per_atom": -0.365, "structure_is_from": "the Materials Project"}, {"formula": "Sb2S3", "space_group": "Pnma", "share_of_atoms": 0.357, "formation_energy_eV_per_atom": -0.319, "structure_is_from": "the Materials Project"}], "energy_above_that_mixture_meV_per_atom": -1}, "measured": ["Measured at an unlisted temperature: a = 8.099 Å, b = 19.415 Å, c = 11.949 Å and β = 130.74° (Zeitschrift für Kristallographie 151, 203, 1980; COD 8104296). The relaxed volume is 1.0% larger. In the measured cell, the relaxed fractional coordinates put every atom within 0.06 Å of its measured place.", "Measured: density 5.07 g/cm³ (directly measured density).", "Measured: volume 25.42 Å³/atom (diffraction)."], "structure": {"cell": {"a": 8.149, "b": 19.4, "c": 12.056, "beta": 131.02}, "sites": [["Tl", "2a", 0, 0.0531, 0], ["Tl", "2a", 0.0728, 0.4443, 0.2708], ["Sb", "2a", 0.0457, 0.1288, 0.7315], ["Sb", "2a", 0.2502, 0.2629, 0.2508], ["Sb", "2a", 0.2727, 0.2273, 0.5576], ["Sb", "2a", 0.4415, 0.3708, 0.0555], ["Sb", "2a", 0.478, 0.0445, 0.4639], ["Sb", "2a", 0.4976, 0.4563, 0.7179], ["Sb", "2a", 0.6686, 0.1509, 0.2942], ["Sb", "2a", 0.6708, 0.2135, 0.998], ["Sb", "2a", 0.867, 0.2878, 0.8101], ["Sb", "2a", 0.9052, 0.3518, 0.5303], ["S", "2a", 0.0287, 0.1596, 0.211], ["S", "2a", 0.0552, 0.4016, 0.8526], ["S", "2a", 0.0706, 0.1104, 0.5408], ["S", "2a", 0.0919, 0.4608, 0.5533], ["S", "2a", 0.2408, 0.2778, 0.7293], ["S", "2a", 0.2922, 0.2262, 0.079], ["S", "2a", 0.4089, 0.0833, 0.9522], ["S", "2a", 0.4684, 0.4032, 0.2624], ["S", "2a", 0.5088, 0.0347, 0.2765], ["S", "2a", 0.5067, 0.3422, 0.6004], ["S", "2a", 0.547, 0.4936, 0.0523], ["S", "2a", 0.6188, 0.1968, 0.461], ["S", "2a", 0.6456, 0.1659, 0.8009], ["S", "2a", 0.8491, 0.323, 1.0017], ["S", "2a", 0.8614, 0.0151, 0.6803], ["S", "2a", 0.9048, 0.2928, 0.3499]], "relaxed_in": "r²SCAN+rVV10", "before_relaxation": {"source": "a measured one from the Crystallography Open Database", "space_group": "Pc", "cell": {"a": 8.099, "b": 19.415, "c": 11.949, "beta": 130.74}, "sites": [["Tl", "2a", 0, 0.0539, 0], ["Tl", "2a", 0.0699, 0.4426, 0.2644], ["Sb", "2a", 0.0419, 0.1271, 0.7303], ["Sb", "2a", 0.2505, 0.2621, 0.249], ["Sb", "2a", 0.2716, 0.2272, 0.5548], ["Sb", "2a", 0.4395, 0.3721, 0.051], ["Sb", "2a", 0.4735, 0.0445, 0.463], ["Sb", "2a", 0.4944, 0.4541, 0.7121], ["Sb", "2a", 0.6683, 0.1493, 0.2928], ["Sb", "2a", 0.6721, 0.2139, 0.9972], ["Sb", "2a", 0.8707, 0.2876, 0.8073], ["Sb", "2a", 0.9034, 0.3514, 0.526], ["S", "2a", 0.0253, 0.1603, 0.2104], ["S", "2a", 0.0525, 0.4013, 0.851], ["S", "2a", 0.0692, 0.1097, 0.5376], ["S", "2a", 0.089, 0.4607, 0.5475], ["S", "2a", 0.2412, 0.2778, 0.7278], ["S", "2a", 0.2842, 0.2251, 0.0725], ["S", "2a", 0.4038, 0.0817, 0.9516], ["S", "2a", 0.4665, 0.4026, 0.2586], ["S", "2a", 0.506, 0.0351, 0.2749], ["S", "2a", 0.5063, 0.3419, 0.5935], ["S", "2a", 0.5442, 0.4942, 0.0474], ["S", "2a", 0.6186, 0.1972, 0.4586], ["S", "2a", 0.6445, 0.1657, 0.7978], ["S", "2a", 0.8436, 0.3225, 0.9954], ["S", "2a", 0.8538, 0.0156, 0.6782], ["S", "2a", 0.9056, 0.2917, 0.3448]]}}, "notes_on_the_results": {"notes": ["DFT reaches this structure both by itself and after a learned potential has taken the relaxation's first steps. No distortion of lower symmetry was looked for, except any that an order of spins or orbitals brings, so the crystal may be unstable against one.", "Through its 7 S, Tl1 shares edges with 4 Sb, and corners with 4 Tl and 8 Sb. Through its 9 S, Tl2 shares a face with 1 Sb, edges with 5 Sb, and corners with 4 Tl and 10 Sb. Through its 4 to 5 S, each Sb shares a face with 0 to 1 Tl, edges with 0 to 1 Tl and 1 to 5 Sb, and corners with 1 to 4 Tl and 1 to 7 Sb (Sb–S–Sb 90 to 173°).", "The relaxed crystal is itself among the listed phases, one from the Materials Project, and the Materials Project or the COD lists a sample in its space group.", "No moments survive from a start with parallel spins.", "The band gap is indirect, from a point near k = (0.33, 0, −0.67) to a point near k = (0.33, 0.5, 0). At their nearest, the two edges' k-points lie 0.28 Å⁻¹ apart. The least direct gap lies at a point near k = (0.18, 0.04, 0.14). Here k is in the reciprocal axes of the conventional cell."], "on_the_method": {"known_error": "On compounds with a large volume per atom in our tests, it missed measured formation enthalpies by 0.06 eV per atom and volumes by 1.7% on average. Its competing phases and elements may have used any of our builds. Put on one zero, their energies agreed within 0.13 meV per atom in nine of ten, but about one magnetic run in fifty ended in another state."}}, "run_times": {"relaxation_and_ground_state": ["The learned potential PET-MAD, first guess at the structure, which DFT may not use (56 atoms): 12 s on 4 vCPUs (Intel Xeon).", "Our DFT code, r²SCAN+rVV10 single point, 3 runs (56 atoms): from 25 s (6 k-points) to 52 s (8 k-points, spin-polarised) on 16 vCPUs (Intel Xeon), summing to 2.0 min.", "Our DFT code, r²SCAN+rVV10 relaxation, 3 runs (56 atoms): from 48 s (6 k-points, 7 steps) to 2.0 min (8 k-points, 12 steps) on 16 vCPUs (Intel Xeon), summing to 4.3 min.", "Our DFT code, r²SCAN+rVV10 single point with band energies, 4 runs (56 atoms, 8 k-points): from 37 s (bands at 5 k-points) to 5.3 min (bands at 65 k-points) on 16 vCPUs (Intel Xeon), summing to 9.2 min.", "Our DFT code, r²SCAN+rVV10+SOC single point with band energies (56 atoms, 6 k-points, bands at 13 k-points): 5.2 min on 16 vCPUs (Intel Xeon).", "Together these used 5.5 vCPU-hours."]}}